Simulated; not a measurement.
{"formula": "CsKPoO3", "space_group": "P-3m1", "property": "spin–orbit splittings at the band edges", "method": {"name": "r²SCAN with spin–orbit coupling", "program": "dft", "known_error": "In our tests on 11 semiconductors with no atom heavier than tellurium, r²SCAN's split-off energies were typically 5% under the measured ones (in Carrier and Wei, arXiv:cond-mat/0403409), while its gaps are usually too narrow, and its spin splittings have had only one test against measurement (Sakano et al., arXiv:1205.3005)."}, "notes": ["The bands, and so the gap, were made self-consistent with spin–orbit coupling, with no atom moved.", "The crystal has an inversion, which with time reversal keeps every level twofold, so no band's spins are split.", "The remaining notes are on the crystal's structure and ground state.", "Rough estimates, from structures that learned potentials relaxed, put some other structures of this formula higher, and DFT didn't calculate them.", "Nearly all the compounds of Po from which the hull is built are copies of like elements' compounds, so a missing competing phase is likelier than usual."], "caution": "The crystal's structure or ground state is in some doubt; see the notes after the results.", "values": {"r²SCAN_gap_without_the_coupling_eV": 3.59, "r²SCAN_gap_with_the_coupling_eV": 3.54, "valence_top_at": "A", "conduction_bottom_at": "K", "valence_spin_splitting_meV": 0, "valence_spin_splitting_coefficient_α_eV_Å": 0, "conduction_spin_splitting_meV": 0, "conduction_spin_splitting_coefficient_α_eV_Å": 0}, "structure": {"cell": {"a": 6.546, "c": 7.533}, "sites": [["Cs", "2d", "1/3", "2/3", 0.1246], ["K", "1a", 0, 0, 0], ["K", "1b", 0, 0, 0.5], ["Po", "2d", "1/3", "2/3", 0.6367], ["O", "6i", 0.1801, 0.8199, 0.7595]], "relaxed_in": "r²SCAN", "starting_structure": "a guess, made by putting other elements into another crystal's structure, with its cell estimated from like compounds, by learned potentials and a fit to DFT's volumes"}, "ground_state": {"method": "r²SCAN", "program": "dft", "energy_above_hull_meV_per_atom": 23, "magnetic_order": "none"}, "notes_on_the_results": {"notes": ["Without the coupling, neither edge is a threefold level that lies clear of the other bands, so no split-off energy is given.", "The remaining notes are on the crystal's structure and ground state.", "Spin–orbit coupling narrows the gap in r²SCAN little, if at all. In our tests on such compounds of Pb, Bi or Po, that gap was typically 20 to 30% narrower than HSE06's, which may itself be too wide."]}, "run_times": {"this_property": ["r²SCAN+SOC single point with band energies (12 atoms, 36 k-points, with a search for the band edges over many further k-points): 3.1 min on 16 vCPUs (Intel Xeon)."]}}